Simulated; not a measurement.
{"formula": "Ta2O5", "space_group": "C2/c", "property": "point defect", "of": {"defect": "Au on Ta's site"}, "method": {"name": "r²SCAN supercell at one k-point, searched from several starting structures in PBEsol, corrected for its size, and set against HSE06's band edges, with the energies of the states that are stable or nearly so from a larger supercell of 168 atoms", "program": "VASP 6.6.1, with our DFT code for the band edges and the permittivity, and pydefect 0.10.1 for the correction", "known_error": "Twenty-nine levels of Ti to Cu, nearly all in tetrahedral semiconductors, were 0.2 eV from measured ones on average, but both in gaps of over 3.5 eV were 0.8 too high; formation energies were 0.5 eV off for Schottky and Frenkel pairs, nearly all in halides, and a like calculation of neutral oxygen vacancies was 0.8 eV off; those tests had no larger supercell and no 4d or 5d guest."}, "notes": ["Charges from +4 to −4 were calculated, in a supercell of 70 atoms whose images lie 9.7 Å apart. There, at one mean-value k-point, away from Γ, VASP relaxed 97 defect structures with PBEsol, and then, with r²SCAN, the best at each charge that the defect held. A relaxation stops, often at its first step in the second functional, once it is predicted to gain under 4 meV more in the first or 8 meV in the second, and that gain is counted. One that runs out of steps may have up to 50 meV left. The size correction (after Kumagai and Oba) uses a static permittivity of 20 to 47 by axis.", "Where Au has a partly filled d or f shell, its levels are less sure, since r²SCAN misplaces such a shell.", "Spin–orbit coupling is left out, though it is strong in the 5d shell of Au, so any level or spin that involves that shell is less sure.", "The remaining notes are on the crystal's structure and ground state.", "In a wide-gap oxide of Ti, V, Nb, Ta, Mo or W, the gap in r²SCAN is typically 0 to 15% below the measured edge of absorption, by our tests."], "caution": "Some of these results are doubtful; see the notes after them.", "structure": {"cell": {"a": 12.82, "b": 4.867, "c": 5.534, "beta": 103.83}, "sites": [["Ta", "8f", 0.1403, 0.2463, 0.2653], ["O", "4e", 0, 0.1032, 0.25], ["O", "8f", 0.1103, 0.4452, 0.975], ["O", "8f", 0.2049, 0.0707, 0.6276]], "relaxed_in": "r²SCAN", "starting_structure": "a calculated one from the Open Quantum Materials Database"}, "values": {"host_band_gap_eV": 4.69, "stable_charges": null, "transition_levels": [{"charges": "+3/+2", "above_valence_band_eV": null, "below_conduction_band_eV": null}, {"charges": "+2/+1", "above_valence_band_eV": null, "below_conduction_band_eV": null}, {"charges": "+1/0", "above_valence_band_eV": 0.98, "below_conduction_band_eV": 3.71}, {"charges": "0/-1", "above_valence_band_eV": 2.15, "below_conduction_band_eV": 2.55}, {"charges": "-1/-2", "above_valence_band_eV": 2.29, "below_conduction_band_eV": 2.4}, {"charges": "-2/-3", "above_valence_band_eV": 3.18, "below_conduction_band_eV": 1.51}, {"charges": "-3/-4", "above_valence_band_eV": 3.29, "below_conduction_band_eV": 1.4}], "formation_energy_with_fermi_level_at_valence_band_top_eV": {"+3": 2.75, "+2": null, "+1": 3.5, "0": 4.48, "-1": 6.63, "-2": 8.92, "-3": 12.11, "-4": 15.39}, "formation_energy_with_fermi_level_in_mid_gap_eV": 4.23, "growth_for_these_energies": {"favours_the_defect": "most", "chemical_potentials_from_elements_at_0_K_eV": {"Au": 0.0, "Ta": -8.07}, "in_equilibrium_with": ["elemental Au", "O₂ gas at 1000 K and 1 bar"]}, "unpaired_electrons": {"+3": 1, "+2": 0, "+1": 1, "0": 0, "-1": 1, "-2": 0, "-3": 1, "-4": 0}, "capture_of_a_carrier": {"charge_before": -1, "captures": "electron", "zero_phonon_line_eV": 2.4, "relaxation_energy_eV": 1.1, "mean_phonon_energy_meV": 70, "huang_rhys_factor": 15.6, "classical_barrier_to_nonradiative_capture_eV": 0.38, "emission_peak_if_radiative_eV": 1.3, "emission_width_at_300_K_eV": 0.7}}, "ground_state": {"method": "r²SCAN", "program": "our DFT code", "energy_above_hull_meV_per_atom": 0, "magnetic_order": "none"}, "notes_on_the_results": {"notes": ["Aligned by the mean electrostatic potential, HSE06's valence-band top lies 0.72 eV below r²SCAN's, and its conduction-band bottom 0.33 eV above r²SCAN's, whose gap is 3.64 eV with the supercell's settings. These values leave out spin–orbit coupling, which narrows the ground state's gap by 0.04 eV. Unless it is said below, a deep level stays put while those edges move, so its depth changes by that edge's shift.", "With r²SCAN, VASP also relaxed the states that are stable or nearly so in a larger supercell, of 168 atoms whose images lie 12.8 Å apart, and corrected them likewise. That changed their energies by +0.39 eV at +3, +0.17 eV at +2, +0.06 eV at +1, +0.01 eV at 0, +0.02 eV at −1, +0.07 eV at −2, +0.16 eV at −3 and +0.20 eV at −4. The results include those changes, while the structures, the relaxation that follows a capture and any other state's energy are the first cell's. Counting from the valence-band top, the first cell alone gave (+3/+1) at 0.54 eV; (+1/0) at 1.03 eV; (0/−1) at 2.13 eV; (−1/−2) at 2.24 eV; (−2/−3) at 3.09 eV; (−3/−4) at 3.24 eV. Not all of that is settled. A still larger cell might move (+3/+1) by up to as much again, either way.", "At a charge of −2, it has 4 O at 1.97 to 2.05 Å, where Ta had 6 O at 1.84 to 2.15 Å (of which 2 O are now 2.41 to 2.46 Å away). At a charge of −3, with one unpaired electron and 55% of the atoms' spin on one Au, it has 6 O at 2.07 to 2.49 Å, where Ta had 6 O at 1.84 to 2.15 Å. At a charge of −1, with one unpaired electron and 63% of the atoms' spin on one Au and one O, it has 6 O at 1.96 to 2.22 Å, where Ta had 6 O at 1.84 to 2.15 Å. At a charge of 0, it has 6 O at 1.96 to 2.05 Å, where Ta had 6 O at 1.84 to 2.15 Å. At a charge of −4, it has 3 O at 2.01 to 2.38 Å, where Ta had 6 O at 1.84 to 2.15 Å (of which 3 O are now 2.55 to 3.21 Å away), and lies 1.0 Å off the site, and one O atom has moved 1.0 Å away from the defect's site.", "At a charge of +2 it or the atoms near it can rearrange, but the best such structure that was found misses being stable by 0.11 eV where it comes nearest: it has 6 O at 1.96 to 2.03 Å, where Ta had 6 O at 1.84 to 2.15 Å, and lies 0.3 Å off the site, and one O atom has moved 1.0 Å off its site, and two O have formed a bond of 1.44 Å.", "At a charge of −1 the defect can capture an electron from the conduction-band bottom, which frees 2.40 eV. The atoms then move, by 2.2 amu^½ Å in mass-weighted distance, and give 1.10 eV to phonons, so the emission peaks at 1.30 eV. Of that relaxation, 0.33 eV is the correction for the cell's size, mostly for the ions' polarisation beyond it. The motion and its forces are only those within the cell. By the forces that set off that motion, the phonons' mean energy is 70 meV, and so the Huang–Rhys factor is 16. That makes the band 0.65 eV wide at half its height in the cold, and 0.70 eV at 300 K. The two states' parabolas cross 0.38 eV up, which is the classical barrier to capture without light. Any error in HSE06's gap passes into these energies. Stiff modes rule the phonons' mean energy, so the Huang–Rhys factor is a lower bound. This isn't the light of a transition within Au's own d or f shells, which wasn't calculated. In our tests in GaN, this method's emission peaks were 0.15 to 0.9 eV too low.", "The closed shell at a charge of +2 came out unstable beside a stable open one, from whose structure it wasn't started. So a lower form or spin of it may have been missed, and its energy and levels aren't settled.", "These numbers aren't settled, and are only for information. The charges that came out stable are +3, +1, 0, −1, −2, −3 and −4. With the Fermi level at the valence-band top, the formation energy came out at 3.23 eV at a charge of +2. Counted from the valence-band top, the runs put the level (+3/+1) at 0.38 eV.", "O₂ is taken as no richer than at 1000 K and 1 bar, and all else is at 0 K. With the Fermi level less than 0.84 eV below the conduction-band bottom its energy is below zero, so it would form until it had pushed the Fermi level back.", "The charges −1 and −3 are stable by 0.08 eV at most, which is within this method's error, so they may not all be stable. Its structure at a charge of +3 and +1 isn't described here, and may differ by bonds that are broken or made. Each charge's spin was chosen at a k-point that splits degenerate levels, and in PBEsol unless another came close there, so a higher one may be the true one. Only the nearest neighbours are listed, so longer bonds may be left out. In such a compound of Ta, HSE06's gap may be too wide as well as too narrow, and the levels' depths err with it. The edges' error also passes into the formation energies of charged states, and of those with a shallow or localised carrier.", "This defect has no settled list of stable charges in r²SCAN, HSE06 or DD-RSH-CAM, so the functionals aren't compared on those, or on whether it has donor or acceptor levels. Of the levels that can be compared, (+1/0) differs most: r²SCAN, HSE06 and DD-RSH-CAM put it 21%, 20% and 35% of the way up their gaps, and differ by 15% of the gap. Levels that aren't settled in r²SCAN, HSE06 or DD-RSH-CAM are left out of this comparison, and the functionals may differ more on those. These results aren't independent: each hybrid starts from r²SCAN's structures and spins and tries no other charge, and r²SCAN takes HSE06's band edges.", "Across a series of dopants on Ta's site in this crystal, r²SCAN, HSE06 and DD-RSH-CAM mostly agree on the trend of the levels that all three give as values. Among 12 dopants, 37 pairs of those levels have the same charges and lie at least 5% of the gap apart in some functional, and all three put 31 of these pairs in the same order. That leaves out any level that one of them doesn't settle, on which they may agree less. On whether a dopant can turn positive, negative, both or neither anywhere in the gap, they agree for 11 of the 12 whose stable charges all three give."]}, "run_times": {"this_property": ["Our DFT code, r²SCAN single point (14 atoms, 60 k-points): 4 s on 4 vCPUs (AMD EPYC).", "Our DFT code, HSE06 single point with band energies (14 atoms, 36 k-points, bands at 7 k-points): 61 s on 16 vCPUs (AMD EPYC).", "Our DFT code, r²SCAN single point with band energies (14 atoms, 120 k-points, bands at 4 k-points): 8 s on 4 vCPUs (AMD EPYC).", "Our DFT code, r²SCAN DFPT Γ-point phonons, permittivity and Born charges with their ground state (14 atoms, 60 k-points, further k-points of its own for the field's response): 23 s on 16 vCPUs (AMD EPYC).", "pydefect, finite-size charge corrections, 94 runs: 2 to 3 s each on 4 vCPUs, summing to 3.8 min.", "Its runs, timed or not, include those on the perfect crystal, and any on an element, but not those behind its hull of competing phases."]}}